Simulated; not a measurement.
{"formula": "ZrPdAgZn", "space_group": "F-43m", "property": "relaxed structure and formation energy", "method": {"name": "r²SCAN", "program": "dft", "known_error": "On alloys and other crystals with few anions or none in our tests, it missed measured formation enthalpies by 0.05 eV per atom and volumes by 1.5% on average. Its competing phases and elements may have used any of our builds. Put on one zero, their energies agreed within 0.13 meV per atom in nine of ten, but about one magnetic run in fifty ended in another state."}, "notes": ["A learned potential took the relaxation's first steps, and DFT finished it. No distortion of lower symmetry was looked for, except any that an order of spins or orbitals brings, so the crystal may be unstable against one.", "The hull is built from a list of measured and predicted phases of these elements, in the same method. Most of those were relaxed by a learned potential and then loosely by DFT, which in a few left the potential's cell as it was.", "In our tests the cohesive energies of 22 transition metals missed by 0.4 eV per atom on average, and a compound carries its elements' errors in proportion.", "The states at the Fermi level are averaged over about 0.1 eV.", "Our list of phases has no other structure of this formula, so none was compared."], "structure": {"cell": {"a": 6.475}, "sites": [["Zr", "4a", 0, 0, 0], ["Pd", "4c", 0.25, 0.25, 0.25], ["Ag", "4d", 0.75, 0.75, 0.75], ["Zn", "4b", 0.5, 0.5, 0.5]], "relaxed_in": "r²SCAN", "before_relaxation": {"source": "a calculated one from the Open Quantum Materials Database", "space_group": "F-43m", "cell": {"a": 6.536}, "sites": [["Zr", "4a", 0, 0, 0], ["Pd", "4c", 0.25, 0.25, 0.25], ["Ag", "4d", 0.75, 0.75, 0.75], ["Zn", "4b", 0.5, 0.5, 0.5]]}}, "values": {"formation_energy_eV_per_atom": -0.35, "energy_above_hull_meV_per_atom": 100, "cohesive_energy_eV_per_atom": 3.88, "band_gap_eV": 0.0, "states_at_fermi_level_per_eV_per_atom": 0.69, "unenhanced_sommerfeld_coefficient_mJ_per_K2_per_mol_of_atoms": 1.63, "density_g_per_cm3": 9.07, "volume_Å3_per_atom": 16.97, "magnetic_order": "none", "dimensions_of_bonding": 3, "is_polar": false, "nearest_neighbours_Å": {"Pd–Zn": 2.8, "Zr–Ag": 2.8, "Zr–Pd": 2.8}, "neighbours": {"Zr": "4 Pd at 2.80 Å, 4 Ag at 2.80 Å and 6 Zn at 3.24 Å", "Pd": "4 Zn at 2.80 Å, 4 Zr at 2.80 Å and 6 Ag at 3.24 Å", "Ag": "4 Zr at 2.80 Å, 4 Zn at 2.80 Å and 6 Pd at 3.24 Å", "Zn": "4 Pd at 2.80 Å, 4 Ag at 2.80 Å and 6 Zr at 3.24 Å"}, "lowest_mixture_of_other_formulas": [{"formula": "ZrPdZn", "space_group": "P-62m", "share_of_atoms": 0.75, "formation_energy_eV_per_atom": -0.6, "structure_is_from": "our own calculations"}, {"formula": "Ag", "share_of_atoms": 0.25}], "energy_above_that_mixture_meV_per_atom": 100}, "notes_on_the_results": {"notes": ["The formation energy is relative to ω-Zr (lower in r²SCAN than its usual form), fcc Pd (ferromagnetic in r²SCAN, unlike the real metal; the moments lower that metal by about 10 meV per Pd atom), fcc Ag and hcp Zn.", "No lower state came from starting with parallel or opposed spins."]}, "run_times": {"relaxation_and_ground_state": ["The learned potential PET-MAD, first guess at the structure, which DFT may not use (4 atoms): 15 s on 4 vCPUs (AMD EPYC).", "r²SCAN single point, 7 runs: from 7 s (4 atoms, 8×8×8 k-mesh, light settings) to 23 s (8 atoms, 256 k-points, spin-polarised, light settings) on 4 vCPUs, summing to 78 s.", "r²SCAN relaxation, 2 runs (4 atoms, 4 steps): 18 s (8×8×8 k-mesh) and 23 s (15×15×15 k-mesh) on 4 vCPUs (Intel Xeon).", "r²SCAN single point with band energies (4 atoms, 9×9×9 k-mesh, bands at 108 k-points): 8 s on 4 vCPUs (AMD EPYC).", "Together these used 9.5 vCPU-minutes."]}}